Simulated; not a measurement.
{"material": "A free film of polar orthorhombic (Pca2₁) Hf0.5Zr0.5O2 with (001) faces, 6 layers of cations thick, at its crystal's own lattice, with 1 × (HF taken up) on each face of the cell", "series": ["A free film of polar orthorhombic (Pca2₁) Hf0.5Zr0.5O2 with (001) faces, 6 layers of cations thick, at its crystal's own lattice, with both faces ended alike. What changes is the ending.", "A free film of a compound in the phase polar orthorhombic (Pca2₁) with (001) faces, 6 layers of cations thick, at its crystal's own lattice, with 1 × (HF taken up) on each face of the cell. What changes is the compound.", "A free film of Hf0.5Zr0.5O2 with faces that come from the fluorite cube's {100}, 6 layers of cations thick, at its crystal's own lattice, with 1 × (HF taken up) on each face of the cell. What changes is the phase and its face.", "A free film of polar orthorhombic (Pca2₁) Hf0.5Zr0.5O2 with (001) faces, 6 layers of cations thick, at its crystal's own lattice, with n × (HF taken up) on each face of the cell. What changes is the number n."], "method": "Plane-wave PAW DFT in VASP 6.6.1, with static nuclei and a 600 eV cutoff, on a neutral periodic film of Zr6Hf6O24H2F2 with 14 Å of vacuum and a dipole correction. It was cut from the crystal's r²SCAN+rVV10 structure (indexed on a cell of 5.249, 5.038 and 5.061 Å at 90.0°, 90.0° and 90.0°), with a face of 5.038 × 5.249 Å at 90.0°. Hf and Zr fill alternate planes, which cross the film. Energies are on a 2×2 k-mesh that is shifted off Γ. Levels are on a 2×2 one with Γ, which can miss a band's edge, and so are HSE06's energies, as differences from r²SCAN+rVV10's. One-shot HSE06 is HSE06's energy and levels on r²SCAN+rVV10's orbitals, without self-consistency. There is no vibrational energy, substrate or electrode. The learned potential PET-MAD, with an electrostatic term of ours, relaxed 868 arrangements of a face on 1 cut of the crystal, with the inside held, and then 89 whole films. It also relaxed 2 starts made from the forms that like films take at another thickness or strain, in a smaller cell or in a like compound, or from its own with Hf and Zr exchanged. This film comes from such a start. With steps from PET-MAD, r²SCAN+rVV10 relaxed 6 structures, and this is the lowest. The others ended +0.60, +1.28, +1.28, +1.32 and +1.32 eV from it. One that only DFT keeps may have little or no barrier against leaving its phase. No larger cell was searched, and no other phase unless this film or a like one fell into it. Every atom was free, with no symmetry. The other functionals' values are single points on that structure and on its crystal's. By our own marks, a film keeps its phase if at most a twentieth of its middle layers' bonds break, as few are new, and as vectors they lie within 0.35 Å of the crystal's on average. A bond that moves by over 1.2 Å counts as broken.", "known_errors": ["We have no measured energy for this sort of ending.", "The crystals' ionisation energies in HSE06, one-shot or self-consistent, against 9 from photoemission on oxides and GaN: 7% off on average (our mark is 10%), and 3 are too large in size; the changes between them are 71% off (mark 50%), and 24 of 27 go the right way. This missed our marks.", "A search with twice the effort, from another seed, found a lower form, by over 0.02 J/m², in 3 of 34 films with an ending or moved ions that keep their phase. The largest gain was 0.09 J/m², or 8% of their mean surface energy.", "The records give the forms so found, but a film with no such start may have missed as much.", "With hydrogen on the faces, the levels depend on which of several nearly tied arrangements is lowest. In 33 of our first 94 watered films with several forms, those within 0.1 eV of each other differed by over 0.5 eV in the vacuum's step, and by up to 1.9 eV, or 30% of an ionisation energy.", "In PBEsol, Quantum ESPRESSO's energies for each area differ from VASP's by 1.1% on average, in 82 of our bare films.", "On average over the 306 of our bare Hf0.5Zr0.5O2 films that had both, one-shot HSE06 differs from self-consistent HSE06 by 0.2% in the energy for each area, +0.05 eV (+0.6%) in the ionisation energy and +0.13 eV (+2.4%) in the gap."], "doubts": ["Some of these results are doubtful; see the notes after them."], "thickness_at_the_crystal's_density_nm": 1.52, "r²SCAN+rVV10_phase": "Of the 42 bonds that its middle has as cut, it has broken 6, and it has made 4 new. As vectors they lie 0.76 Å from the crystal's. The coordination there is 6.7. So it has left its phase, as it was cut. Of the compound's crystals that we calculated, each turned and strained to fit, the nearest to its middle is monoclinic (P2₁/c), with the atoms a root-mean-square 0.15 Å off, and the next is non-polar orthorhombic (Pbcn), at 0.34 Å.", "energies": {"about": "The film's energy over that of its crystal and the gases, for the area of its two faces, so it's their mean. The cell takes up 2 HF, as free molecules at 0 K.", "excess_energy_J_per_m2": {"r²SCAN+rVV10": 0.264, "r²SCAN": 0.036, "PBEsol": 0.053, "LDA": 0.099, "one-shot HSE06": -0.009, "HSE06": -0.014, "spread_as_percent_of_the_main_value": 105}, "the_compound's_usual_phase": "monoclinic (P2₁/c)", "the_film's_energy_over_that_phase's_crystal_and_the_gases_meV_per_cation": {"r²SCAN+rVV10": 112.1, "r²SCAN": 65.3, "PBEsol": 70.5, "LDA": 71.0, "one-shot HSE06": 64.3, "HSE06": 63.3}, "its_own_crystal's_part_of_that_meV_per_cation": {"r²SCAN+rVV10": 39.3, "r²SCAN": 55.3, "PBEsol": 55.8, "LDA": 43.9, "one-shot HSE06": 66.7, "HSE06": 67.1}, "coverage": "3.78 × (HF taken up) per nm²", "energy_of_the_change_from_the_bare_film_eV": {"for": "each (HF taken up)", "r²SCAN+rVV10": -2.5, "r²SCAN": -2.372, "PBEsol": -2.247, "LDA": -2.694, "one-shot HSE06": -2.18, "HSE06": -2.183, "methods_agree_on_the_sign": "yes"}}, "r²SCAN+rVV10_stress": {"about": "The film's stress beyond its crystal's, as the mean of its two faces. It's positive where a face would shrink, and x is along the cell's first axis.", "excess_stress_N_per_m": {"xx": -3.08, "yy": 4.33, "xy": 1.58}}, "r²SCAN+rVV10_polarisation": {"the_crystal's_bound_charge_by_formal_charges": "0.91 e on each face of the cell (55 μC/cm²), positive on the bottom"}, "levels_eV": {"the_top's_vacuum_over_the_bottom's": {"r²SCAN+rVV10": 0.36, "r²SCAN": 0.36, "PBEsol": 0.34, "LDA": 0.33, "HSE06": 0.38}, "about_the_edges": "Against the vacuum beside each face. The film's own edges are its last filled and first empty levels, wherever in the film they lie.", "the_film's_own_edges": {"r²SCAN+rVV10": {"top": {"ionisation_energy": 7.83, "electron_affinity": 3.33}, "bottom": {"ionisation_energy": 7.47, "electron_affinity": 2.96}, "gap": 4.51}, "one-shot HSE06": {"top": {"ionisation_energy": 8.58, "electron_affinity": 2.86}, "bottom": {"ionisation_energy": 8.21, "electron_affinity": 2.49}, "gap": 5.72}, "HSE06": {"top": {"ionisation_energy": 8.58, "electron_affinity": 2.96}, "bottom": {"ionisation_energy": 8.2, "electron_affinity": 2.58}, "gap": 5.62}}}, "r²SCAN+rVV10_structure": {"about": "Coordinations are Hoppe's effective ones, with their weighted bond lengths. An anion's charge is Bader's, with its hydrogens'. A face's anions are those down to 1.2 Å under its outer layer of cations.", "space_group_within_0.05_A": "P1", "its_cut_leaves_two_like_faces": false, "the_crystal": {"coordination": 6.8, "bond_A": 2.139, "bader_charge_e": 2.67, "anions": ["4 O on 3 cations at 2.11 Å, -1.33 e", "4 O on 4 cations at 2.18 Å, -1.34 e"]}, "layers_of_cations_from_the_top": {"coordination": [6.1, 6.6, 6.7, 6.7, 6.7, 5.9], "bond_A": [2.104, 2.13, 2.132, 2.132, 2.131, 2.097], "bader_charge_e": [2.66, 2.66, 2.66, 2.66, 2.66, 2.66]}, "spacings_between_them_A": [2.639, 2.636, 2.636, 2.637, 2.632], "their_changes_from_the_crystal's_percent": [4.3, 4.2, 4.2, 4.2, 4.0], "each_face's_anions_and_any_foreign_ones_inside": {"top": ["1 F on 2 cations at 2.12 Å, -0.76 e", "1 O on 2 cations at 1.98 Å, -1.22 e", "1 O on 3 cations at 2.10 Å, -1.32 e", "1 OH on 2 cations at 2.18 Å, -0.69 e"], "bottom": ["1 F on 2 cations at 2.13 Å, -0.76 e", "1 O on 2 cations at 2.00 Å, -1.26 e", "1 O on 3 cations at 2.09 Å, -1.31 e", "1 OH on 2 cations at 2.16 Å, -0.66 e"]}, "cell_A": [[5.038, 0.0, 0.0], [-0.002, 5.249, 0.0], [0.0, 0.0, 29.8]], "fractional_positions": {"F": "0.5224 0.0565 0.7647; 0.9839 0.4436 0.2381", "H": "0.2854 0.6963 0.7617; 0.3479 0.6778 0.2353", "O": "0.0147 0.9484 0.7564; 0.4143 0.5764 0.7490; 0.9179 0.4754 0.7083; 0.4855 0.1049 0.6814; 0.9910 0.0251 0.6716; 0.5508 0.6497 0.6571; 0.0596 0.5735 0.6159; 0.5044 0.1989 0.5942; 0.9980 0.1137 0.5848; 0.4454 0.7394 0.5671; 0.9397 0.6680 0.5264; 0.4946 0.2895 0.5062; 0.0011 0.2053 0.4971; 0.5539 0.8332 0.4780; 0.0566 0.7614 0.4374; 0.5007 0.3819 0.4184; 0.9939 0.2963 0.4090; 0.4413 0.9280 0.3886; 0.9431 0.8541 0.3475; 0.4968 0.4669 0.3312; 0.0041 0.3914 0.3220; 0.5707 0.0248 0.2967; 0.0820 0.9371 0.2581; 0.4815 0.5522 0.2440", "Zr": "0.2084 0.2253 0.7278; 0.7815 0.3376 0.6422; 0.2082 0.4221 0.5535; 0.7887 0.5151 0.4650; 0.2101 0.6068 0.3766; 0.8073 0.7127 0.2845", "Hf": "0.7161 0.8110 0.7183; 0.2893 0.8946 0.6268; 0.7085 0.9869 0.5386; 0.2891 0.0790 0.4502; 0.7100 0.1704 0.3616; 0.2719 0.2568 0.2771"}}, "notes_on_the_results": {"doubts": ["This film has left the phase that it was cut from, so its values are those of the lowest form that was found, and its energy for each area isn't that phase's surface energy. ", "The bare film leaves this phase, so the energy of the change from it includes that, and is only rough. "]}, "run_times": ["a crystal's r²SCAN+rVV10 relaxation in VASP, with steps from PET-MAD, 6 runs (12 to 24 atoms): 219 to 776 s each on 16 vCPUs (AMD EPYC, Intel Xeon).", "a search of the faces with the learned potential PET-MAD, 5 runs (36 to 40 atoms): 232 to 459 s each on 16 vCPUs (AMD EPYC, Intel Xeon).", "a film's r²SCAN+rVV10 relaxation in VASP, with steps from PET-MAD, 17 runs (36 to 40 atoms): 560 to 4,136 s each on 16 vCPUs (AMD EPYC, Intel Xeon).", "relaxations with the learned potential PET-MAD, 4 runs (36 to 40 atoms): 42 to 91 s each on 8 vCPUs (AMD EPYC).", "a film's single points in VASP, in r²SCAN+rVV10, r²SCAN, PBEsol and the LDA, with Bader's charges by critic2, 2 runs (36 to 40 atoms): 469 to 701 s each on 16 vCPUs (Intel Xeon).", "a film's one-shot HSE06 single point in VASP, after one in r²SCAN+rVV10, 2 runs (36 to 40 atoms): 390 to 491 s each on 16 vCPUs (AMD EPYC, Intel Xeon).", "a film's HSE06 single point in VASP, after one in r²SCAN+rVV10, 2 runs (36 to 40 atoms): 2,094 to 2,789 s each on 32 vCPUs (AMD EPYC).", "a crystal's single points in VASP, in r²SCAN+rVV10, r²SCAN, PBEsol and the LDA, with Bader's charges by critic2 (12 atoms): 192 s on 8 vCPUs (AMD EPYC).", "a crystal's one-shot HSE06 single point in VASP, after one in r²SCAN+rVV10, 3 runs (12 atoms): 125 to 210 s each on 8 vCPUs (AMD EPYC).", "a crystal's HSE06 single point in VASP, after one in r²SCAN+rVV10 (12 atoms): 576 s on 16 vCPUs (Intel Xeon).", "a crystal's single points in VASP, in r²SCAN+rVV10, r²SCAN, PBEsol and the LDA, with Bader's charges by critic2, 2 runs (12 atoms): 215 to 322 s each on 16 vCPUs (AMD EPYC).", "a crystal's HSE06 single point in VASP, after one in r²SCAN+rVV10, 2 runs (12 atoms): 929 to 1,308 s each on 32 vCPUs (AMD EPYC).", "a molecule's r²SCAN+rVV10 relaxation in VASP, and its single points in the other functionals (2 atoms): 496 s on 16 vCPUs (AMD EPYC)."]}